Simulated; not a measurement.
{"formula": "HfS2", "space_group": "Fd-3m", "property": "point defect", "of": {"defect": "Nb on Hf's site"}, "method": {"name": "HSE06 supercell at one k-point, with the atoms held where r²SCAN left them after a search in PBEsol, and corrected for its size", "program": "VASP 6.6.1, with our DFT code for the band gap and the permittivities, and pydefect 0.10.1 for the correction"}, "notes": ["Where Nb has a partly filled d or f shell, its levels are less sure, since its structures and spins come from semilocal functionals, and a hybrid too can misplace such a shell.", "Each charge's spin was chosen at a k-point that splits degenerate levels, and in PBEsol unless another came close there, so a higher one may be the true one. Only the nearest neighbours are listed, so longer bonds may be left out."], "caution": "Some of these results are doubtful; see the notes after them.", "structure": {"origin_choice": 2, "cell": {"a": 10.359}, "sites": [["Hf", "16c", 0, 0, 0], ["S", "32e", 0.246, 0.246, 0.246]], "relaxed_in": "r²SCAN", "starting_structure": "a calculated one from the Alexandria database"}, "values": {"host_band_gap_eV": 1.43, "stable_charges": [1, 0, -1], "transition_levels": [{"charges": "+1/0", "above_valence_band_eV": 1.02, "below_conduction_band_eV": 0.41}, {"charges": "0/-1", "above_valence_band_eV": 1.39, "below_conduction_band_eV": 0.04}]}, "ground_state": {"method": "r²SCAN", "program": "our DFT code", "energy_above_hull_meV_per_atom": 9, "magnetic_order": "none"}, "notes_on_the_results": {"notes": ["Charges from +1 to −3 were calculated, in a supercell of 48 atoms whose images lie 10.4 Å apart. There, at one mean-value k-point, away from Γ, VASP relaxed 15 defect structures with PBEsol, and then, with r²SCAN, the best at each charge that the defect held. A relaxation stops, often at its first step in the second functional, once it is predicted to gain under 4 meV more in the first or 8 meV in the second, and that gain is counted. One that runs out of steps may have up to 50 meV left. The size correction (after Kumagai and Oba) uses a static permittivity of 34.", "VASP then ran HSE06 on five of the defect's structures and on the perfect cell, with the atoms held. Those are the states that were stable in r²SCAN or might become so, with any other spin that lay lowest in PBEsol but that neither of the two could hold, and the hybrid hasn't tested any other charge. The valence-band top is the perfect cell's highest level, moved by r²SCAN's step from its k-point to the true top, and the gap of 1.4 eV is HSE06's by our DFT code. These values leave out spin–orbit coupling, which narrows the ground state's gap by 0.05 eV.", "As the Fermi level rises through the gap, the defect's charge goes from +1 to 0, then −1. (+1/0) lies 1.02 eV above the valence-band top and 0.41 eV below the conduction-band bottom. (0/−1) lies 1.39 eV above the valence-band top and 0.04 eV below the conduction-band bottom.", "Counting from the valence-band top, the study from r²SCAN's energies, in the same gap, has (+1/0) at 1.08 eV; (0/−1) unsettled at 1.38 eV. That study's energy at a charge of 0 isn't plain r²SCAN's, whose self-interaction tends to spread a carrier. The trapped electron's energy is taken from its orbital, as calculated in the same structure without that carrier.", "At a charge of +1, it has 6 S at 2.44 to 2.54 Å, where Hf had 6 S at 2.55 Å. At a charge of 0, with one unpaired electron and 80% of the atoms' spin on one Nb, it has 6 S at 2.50 to 2.54 Å, where Hf had 6 S at 2.55 Å. At a charge of −1, with two unpaired electrons and 74% of the atoms' spin on one Nb, it has 6 S at 2.55 Å, where Hf had 6 S at 2.55 Å.", "With self-interaction taken out, the study in r²SCAN traps an electron 0.35 eV from the conduction-band bottom, at a charge of 0. Methods can differ by half an eV or more on such a carrier, even on one structure.", "The level (0/−1) lies so near the conduction-band bottom that the charge −1 may not be stable.", "The remaining notes are on the crystal's structure and ground state.", "The crystal lies 9 meV per atom above another structure of this formula, one from the Materials Project in space group P-3m1.", "At its size, the gap in r²SCAN is typically 20 to 40% too narrow, by our tests, and can be under half the real one."], "on_the_method": {"known_error": "Twenty donors' levels were 0.13 eV from measured ones on average, but the eight deeper than 0.1 eV were 0.3 off and the worst 1.2."}}, "run_times": {"this_property": ["Our DFT code, HSE06 single point (12 atoms, 4×4×4 k-mesh): 33 s on 16 vCPUs (AMD EPYC).", "Our DFT code, r²SCAN single point with band energies (12 atoms, 4×4×4 k-mesh, bands at 4 k-points): 11 s on 4 vCPUs (AMD EPYC).", "Our DFT code, r²SCAN DFPT Γ-point phonons, permittivity and Born charges with their ground state (12 atoms, 5×5×5 k-mesh, further k-points of its own for the field's response): 56 s on 16 vCPUs (AMD EPYC).", "pydefect, finite-size charge corrections, 27 runs: 2 to 5 s each on 4 vCPUs, summing to 73 s.", "Its runs, timed or not, include those on the perfect crystal, and the semilocal search for the defect's structures."]}}